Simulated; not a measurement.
{"formula": "BiCuO3", "space_group": "Pnma", "property": "lattice thermal conductivity", "of": {"temperature_K": 600}, "method": {"name": "the phonons' Boltzmann equation with three-phonon, four-phonon and isotope scattering, and wave-like tunnelling between branches, on forces from r²SCAN", "program": "The DFT code, phono3py 4.13 and FourPhonon 1.3, with our own scripts for the force constants", "known_error": "In our test of r²SCAN near 300 K on 7 crystals with such strongly damped phonons, it was typically a factor of 1.4 from the measured value, and mostly too low."}, "notes": ["The crystal is taken as perfectly ordered, and any mixing of its elements on one kind of site, as in a solid solution, would usually lower the conductivity, and greatly if their masses differ widely.", "The conductivity is a mean over directions, for the perfect lattice as it is at 0 K, whether or not that survives to this temperature.", "The force constants were fitted to the forces in 70 randomly displaced supercells, with Born charges found by perturbation theory with r²SCAN.", "The strongest bonds set the cubic forces' share, which says little of a loosely held atom.", "The carriers' medians are weighted by the heat that each mode carries, and that of the free path needn't be the product of the other two. These medians follow whichever modes still carry the heat, so more scattering can raise them.", "Branches are counted from the lowest at each wavevector.", "The phonons' mesh has 315 wavevectors, and a listed mode's share of the heat is that of all its equivalent wavevectors together. The modes nearest Γ also stand for the longer waves that the mesh misses, so their shares, and those of the lowest frequencies, depend on the mesh.", "Tunnelling between branches is in the conductivity, and is left out of the shares of the heat and of the medians.", "The grains' walls are taken to scatter every phonon. The values by axis within one grain have the bulk crystal's tunnelling.", "An element's sites are numbered in the order in which the structure lists them.", "Wavevectors q are in the reciprocal axes of the conventional cell.", "The vibrations are calculated without spin–orbit coupling, which can shift them with such heavy atoms.", "The remaining notes are on the crystal's structure and ground state.", "r²SCAN binds monovalent Cu in oxides too weakly against divalent Cu and the metal, by about 0.1 eV for each Cu atom in our test against measurement. So it makes Cu₂O unstable against CuO and Cu, though the real one is stable.", "r²SCAN puts Cu's and Ag's filled d levels too high, so such a compound's gap is typically 0.8 to 1.5 eV too narrow, and can close."], "caution": "Some of these results are doubtful; see the notes after them.", "structure": {"cell": {"a": 8.892, "b": 6.124, "c": 5.299}, "sites": [["Bi", "4c", 0.1832, 0.25, 0.5123], ["Cu", "4a", 0, 0, 0], ["O", "4c", 0.4266, 0.25, 0.6507], ["O", "8d", 0.1701, 0.4963, 0.8163]], "relaxed_in": "r²SCAN", "starting_structure": "a calculated one from the Alexandria database"}, "values": {"conductivity_W_per_m_K": 2.4, "conductivity_by_axis_W_per_m_K": {"a": 1.9, "b": 3.4, "c": 1.8}, "isotopically_pure_conductivity_W_per_m_K": 2.4, "conductivity_in_100_nm_grains_W_per_m_K": 1.9, "conductivity_by_axis_within_one_100_nm_grain_W_per_m_K": {"a": 1.6, "b": 2.9, "c": 1.4}, "frequency_below_which_heat_is_carried_in_100_nm_grains_cm-1": {"50%": 53, "90%": 302}, "percent_of_heat_by_the_lowest_three_branches_in_100_nm_grains": 58, "lattice_thermal_diffusivity_mm2_per_s": 0.89, "isochoric_heat_capacity_MJ_per_m3_K": 2.67, "heat_carriers": {"median_free_path_nm": 13, "median_speed_km_per_s": 2.0, "median_lifetime_ps": 7.0, "percent_of_heat_capacity_that_carries_half_the_heat": 1.3}, "frequency_below_which_heat_is_carried_cm-1": {"50%": 44, "90%": 276}, "percent_of_heat_by_frequency_cm-1": {"0 to 50": 56, "50 to 100": 22, "100 to 150": 5, "150 to 200": 3, "200 to 250": 2, "250 to 300": 3, "300 to 350": 1, "350 to 400": 1, "400 to 450": 1, "450 to 500": 2, "over 500": 3}, "percent_of_heat_by_branch": {"1": 27, "2": 22, "3": 17, "4": 4, "5": 3, "6": 2, "7 to 60": 25}, "modes_that_carry_the_most_heat": [{"branch": 2, "at": "q = (0, 0, 1/9)", "equivalent_wavevectors": 2, "frequency_cm-1": 18, "speed_km_per_s": 2.6, "lifetime_ps": 73, "percent_of_heat": 3.5}, {"branch": 3, "at": "q = (0, 1/7, 0)", "equivalent_wavevectors": 2, "frequency_cm-1": 28, "speed_km_per_s": 3.4, "lifetime_ps": 24, "percent_of_heat": 2.4}, {"branch": 2, "at": "q = (1/5, 0, 0)", "equivalent_wavevectors": 2, "frequency_cm-1": 22, "speed_km_per_s": 2.8, "lifetime_ps": 35, "percent_of_heat": 2.3}, {"branch": 1, "at": "q = (0, 0, 1/9)", "equivalent_wavevectors": 2, "frequency_cm-1": 15, "speed_km_per_s": 2.1, "lifetime_ps": 69, "percent_of_heat": 2.2}, {"branch": 2, "at": "q = (0, 1/7, 0)", "equivalent_wavevectors": 2, "frequency_cm-1": 23, "speed_km_per_s": 2.8, "lifetime_ps": 30, "percent_of_heat": 2.2}, {"branch": 1, "at": "q = (1/5, 0, 1/9)", "equivalent_wavevectors": 4, "frequency_cm-1": 14, "speed_km_per_s": 1.6, "lifetime_ps": 54, "percent_of_heat": 2.0}, {"branch": 1, "at": "q = (1/5, 1/7, 1/9)", "equivalent_wavevectors": 8, "frequency_cm-1": 25, "speed_km_per_s": 1.9, "lifetime_ps": 20, "percent_of_heat": 1.9}, {"branch": 1, "at": "q = (0, 1/7, 1/9)", "equivalent_wavevectors": 4, "frequency_cm-1": 18, "speed_km_per_s": 2.0, "lifetime_ps": 33, "percent_of_heat": 1.9}], "heat_capacity_weighted_anharmonic_linewidth_percent_of_frequency": 4.1, "cubic_forces_at_classical_thermal_displacements_percent_of_harmonic": 21, "four_phonon_percent_of_heat_carrying_phonons_scattering": 15, "tunnelling_percent_of_conductivity": 14}, "ground_state": {"method": "r²SCAN", "program": "dft", "energy_above_hull_meV_per_atom": 28, "magnetic_order": "none"}, "notes_on_the_results": {"notes": ["The conductivity would be 17% higher without four-phonon scattering, and 1% lower in the relaxation-time approximation.", "Our own correction for the longest sound waves, which phono3py's mesh samples poorly, gives 11% of the conductivity.", "Tunnelling isn't calculated again for the mean values without four-phonon scattering, with one isotope of each element and in grains, but is held at 0.32 W/(m K).", "By the fitted force constants, the lowest optical mode at Γ is 58 cm⁻¹, moving the atoms mostly along c, with 89% of its kinetic energy on Bi and 11% on O; and the lowest mode of the waves that double the cell, at q = (1/2, 0, 0), is 36 cm⁻¹, moving the atoms mostly along c, with 71% of its kinetic energy on Bi, 16% on O (12% on O2) and 13% on Cu. Under 40 cm⁻¹ the fit can be off by tens of cm⁻¹, and can hide a weak instability.", "At 600 K its phonons are strongly damped. Heat then also shifts their frequencies, which is left out, and can change the value by a third or more.", "A separate calculation of its harmonic spectrum, by frozen waves, found no imaginary mode at its own wavevectors.", "The remaining notes are on the crystal's structure and ground state.", "The crystal's relaxation moved far from the starting structure."]}, "run_times": {"this_property": ["Drawing of randomly displaced supercells: 2 s on 4 vCPUs (Intel Xeon).", "r²SCAN single point, 74 runs: from 12 s (60 atoms, 2×2×2 k-mesh) to 53 s (100 atoms, 12 k-points) on 16 vCPUs (AMD EPYC), summing to 33 min.", "r²SCAN DFPT permittivity and Born charges with their ground state (20 atoms, 90 k-points, further k-points of its own for the field's response): 30 s on 16 vCPUs (AMD EPYC).", "phono3py and FourPhonon, phonon Boltzmann transport with three-phonon scattering and randomly sampled four-phonon processes, after a fit of force constants to given forces (20 atoms, 315 three-phonon q-points): 4.8 min on 16 vCPUs (AMD EPYC).", "Together these used 10 vCPU-hours."]}}